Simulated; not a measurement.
{"formula": "Sn2GeF8", "space_group": "C2/m", "property": "orbital make-up of the electronic states", "method": {"name": "r²SCAN+rVV10, with Löwdin's projections of the states", "program": "our DFT code", "known_error": "In our tests on 61 crystals, our DFT code and VASP agreed within 0.05 eV on a centre and 1 point on a share nine times in ten, but another choice of orbitals often changes a share by 10 to 60% of itself, and typically moves a centre by 0.1 eV, or by 0.3 for an early metal's d and 0.7 for a metal's p."}, "notes": ["Our DFT code projects the states on free atoms' orbitals, made orthogonal by Löwdin's method, and our own script averages over energy, so counts and shares are approximate.", "A shell's centre is the mean energy of the middle 80% of its filled states, over all its element's atoms, and its marks are the means around their 10% and 90% points. Its count includes its share of the bonds, so a formally empty shell has one too.", "What a shell has below the lowest energy that is counted, as in the 2s bands of N, O and F, is left out, so its count can be short.", "Energies are from the valence-band top, and states are counted down to −12 eV, or −17 for Sn 5s and Ge 4s. A shell may have gaps between its marks, so its centre is a mean and needn't be a level. Weight in a distant band can pull a mark far out, and the centre too.", "The shares of the highest filled and the lowest empty state are means over any states that are degenerate with them. Those within 0.3 eV can differ, since a flatter band nearby can outweigh that state.", "The rest of the states lies in shells that aren't named, such as most elements' outer s, or in no orbital, as between the atoms.", "These states are calculated without spin–orbit coupling, which would split Sn 5p.", "The remaining notes are on the crystal's structure and ground state.", "The gap of a halide in r²SCAN+rVV10 is typically 25 to 35% too narrow, by our tests."], "structure": {"cell": {"a": 9.406, "b": 7.13, "c": 5.32, "beta": 105.67}, "sites": [["Sn", "4i", 0.355, 0, 0.7097], ["Ge", "2a", 0, 0, 0], ["F", "4i", 0.1148, 0, 0.7795], ["F", "4i", 0.3999, 0, 0.1167], ["F", "8j", 0.1152, 0.1785, 0.1966]], "relaxed_in": "r²SCAN+rVV10", "starting_structure": "a calculated one from the Alexandria database"}, "values": {"filled_shells": {"Sn 5s": {"electrons_per_atom": 1.8, "centre_eV": -2.76, "lower_mark_eV": -7.4, "upper_mark_eV": -0.1}, "Sn 5p": {"electrons_per_atom": 0.8, "centre_eV": -3.49, "lower_mark_eV": -6.3, "upper_mark_eV": -0.1}, "Ge 4s": {"electrons_per_atom": 0.5, "centre_eV": -9.26, "lower_mark_eV": -9.4, "upper_mark_eV": -6.5}, "Ge 4p": {"electrons_per_atom": 0.7, "centre_eV": -6.16, "lower_mark_eV": -7.2, "upper_mark_eV": -3.6}, "F 2p": {"electrons_per_atom": 5.6, "centre_eV": -4.07, "lower_mark_eV": -6.6, "upper_mark_eV": -2.8}}, "shares_within_0.3_eV_of_the_valence_band_top_percent": {"Sn 5s": 50, "F 2p": 29, "Sn 5p": 17, "Ge 4p": 1, "the rest": 2}, "shares_within_0.3_eV_of_the_conduction_band_bottom_percent": {"Sn 5p": 56, "Ge 4s": 17, "F 2p": 12, "Sn 5s": 2, "the rest": 13}, "shares_of_the_highest_filled_state_percent": {"Sn 5s": 51, "F 2p": 30, "Sn 5p": 17, "the rest": 1}, "shares_of_the_lowest_empty_state_percent": {"Sn 5p": 54, "Ge 4s": 19, "F 2p": 14, "the rest": 13}}, "ground_state": {"method": "r²SCAN+rVV10", "program": "our DFT code", "energy_above_hull_meV_per_atom": 24, "magnetic_order": "none"}, "run_times": {"this_property": ["Our DFT code, r²SCAN+rVV10 single point with density of states (11 atoms, 5×5×5 k-mesh, 1,100-point k-mesh for the density of states): 24 s on 16 vCPUs (AMD EPYC)."]}}